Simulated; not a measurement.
{"formula": "Ba2PdZn5", "space_group": "Cmcm", "property": "plasma frequency and Fermi velocity", "method": {"name": "r²SCAN", "program": "The DFT code and BoltzTraP2 26.3.1", "known_error": "In our tests on 28 metals, its plasma frequencies missed the measured ones by 13% in the median and were mostly too high, most of all in the magnets Fe and FeSn, at 1.7 and 2.6 times the measured."}, "notes": ["BoltzTraP2 interpolated the bands from 5027 irreducible k-points. The sums over the Fermi surface are at 300 K, without spin–orbit coupling. The plasma frequency is Drude's, unscreened. All electrons are taken to have one mean free path λ, which isn't calculated. Correlations that make electrons heavier are left out."], "structure": {"cell": {"a": 4.727, "b": 16.764, "c": 9.338}, "sites": [["Ba", "4a", 0, 0, 0], ["Ba", "4c", 0, 0.1994, 0.25], ["Pd", "4c", 0, 0.5651, 0.25], ["Zn", "4c", 0, 0.4091, 0.25], ["Zn", "8f", 0, 0.1867, 0.6133], ["Zn", "8f", 0, 0.3446, 0.5103]], "relaxed_in": "r²SCAN", "starting_structure": "a calculated one from the Alexandria database"}, "values": {"plasma_frequency_eV": 3.05, "rms_fermi_velocity_1e5_m_per_s": 4.57, "resistivity_times_mean_free_path_1e-16_ohm_m2": 26.7, "lowest_plasma_frequency_eV": 2.61, "highest_plasma_frequency_eV": 3.38, "resistivity_times_mean_free_path_along_best_axis_1e-16_ohm_m2": 21.9, "resistivity_times_mean_free_path_along_worst_axis_1e-16_ohm_m2": 33.2}, "ground_state": {"method": "r²SCAN", "program": "dft", "energy_above_hull_meV_per_atom": 88, "magnetic_order": "none"}, "notes_on_the_results": {"notes": ["The plasma frequency is 3.38 eV along c, 3.11 along a and 2.61 along b, with a root mean square of 3.05. On their own k-mesh, these sums have 0.39 states per eV and atom at the Fermi level.", "The resistivity times λ is 21.9 × 10⁻¹⁶ Ω m² along c, 27.5 along a and 33.2 along b, with a harmonic mean of 26.7."]}, "run_times": {"this_property": ["r²SCAN single point with band energies, 15 runs (16 atoms, 144 k-points): from 16 s (bands at 120 k-points) to 1.7 min (bands at 1,257 k-points) on 16 vCPUs, summing to 16 min.", "BoltzTraP2, band interpolation and Boltzmann transport, 5 runs (16 atoms): from 3 s (7 bands, 56 irreducible k-points) to 18 s (8 bands, 1,820 irreducible k-points) on 4 vCPUs (AMD EPYC), summing to 34 s.", "BoltzTraP2, band interpolation and Boltzmann transport (16 atoms, 8 bands, 5,027 irreducible k-points): 1.8 min on 32 vCPUs (AMD EPYC).", "Together these used 5.2 vCPU-hours."]}}